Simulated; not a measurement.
{"formula": "Sr2O(CN2)", "space_group": "R-3m", "property": "point defect", "of": {"defect": "Sr vacancy"}, "method": {"name": "r²SCAN supercell at one k-point, searched from several starting structures in PBEsol, corrected for its size, and set against HSE06's band edges", "program": "VASP 6.6.1, with our DFT code for the band edges and the permittivity, and pydefect 0.10.1 for the correction", "known_error": "This sort of defect wasn't checked systematically, but donors' levels deeper than 0.1 eV were 0.4 eV from measured ones on average, and anion vacancies' 0.6 eV, and localised holes were up to 0.8 eV too deep; formation energies were 0.5 eV off for Schottky and Frenkel pairs, nearly all in halides, and a like calculation of neutral oxygen vacancies was 0.8 eV off."}, "notes": ["Charges from +4 to −2 were calculated, in a supercell of 48 atoms whose images lie 9.9 Å apart. There, at one mean-value k-point, away from Γ, VASP relaxed 31 defect structures with PBEsol, and then, with r²SCAN, the best at each charge that the defect held. A relaxation stops, often at its first step in the second functional, once it is predicted to gain under 4 meV more in the first or 8 meV in the second, and that gain is counted. One that runs out of steps may have up to 50 meV left. The size correction (after Kumagai and Oba) uses a static permittivity of 10.6 to 11.8 by axis.", "At a charge of 0 or above, the vacancy's holes can bond the anions around it in many ways. So further starting structures brought those anions together, or moved one towards the empty site. The most promising new structures, if any, were also relaxed in r²SCAN, and count where it finds them clearly lower. A still lower one isn't ruled out.", "The remaining notes are on the crystal's structure and ground state.", "The gap in r²SCAN is typically 20 to 30% too narrow, by our tests."], "caution": "Some of these results are doubtful; see the notes after them.", "values": {"host_band_gap_eV": 4.91, "stable_charges": null, "transition_levels": [{"charges": "0/-1", "above_valence_band_eV": null, "below_conduction_band_eV": null}, {"charges": "-1/-2", "above_valence_band_eV": 1.68, "below_conduction_band_eV": 3.23, "kind": "hole localised at the defect"}], "formation_energy_with_fermi_level_at_valence_band_top_eV": {"+2": 5.19, "0": null, "-1": 6.13, "-2": 7.82}, "formation_energy_with_fermi_level_in_mid_gap_eV": 2.9, "growth_for_these_energies": {"favours_the_defect": "most", "chemical_potentials_from_elements_at_0_K_eV": {"Sr": -1.87}, "in_equilibrium_with": ["the phases into which the crystal would decompose, in its place", "elemental C", "N₂ gas at 1000 K and 1 bar", "solid SrCN₂ from the Materials Project"]}, "opposite_growth": {"chemical_potentials_from_elements_at_0_K_eV": {"Sr": -0.12}, "in_equilibrium_with": ["the phases into which the crystal would decompose, in its place", "solid SrCN₂ from the Materials Project", "solid Sr₂C₃ from our own calculations", "solid Sr₂N from the Materials Project"], "adds_to_formation_energy_eV": 1.75}, "unpaired_electrons": {"-1": 1, "-2": 0}, "capture_of_a_carrier": {"charge_before": -1, "captures": "electron", "zero_phonon_line_eV": 3.23, "relaxation_energy_eV": 0.81, "mean_phonon_energy_meV": 57, "huang_rhys_factor": 14.1, "classical_barrier_to_nonradiative_capture_eV": 1.82, "emission_peak_if_radiative_eV": 2.42, "emission_width_at_300_K_eV": 0.56}}, "structure": {"cell": {"a": 3.806, "c": 24.217}, "sites": [["Sr", "6c", 0, 0, 0.2268], ["C", "3a", 0, 0, 0], ["O", "3b", 0, 0, 0.5], ["N", "6c", 0, 0, 0.0507]], "relaxed_in": "r²SCAN", "starting_structure": "a calculated one, made by putting other elements into a structure from the Materials Project or the Crystallography Open Database and relaxing it with the learned potential PET-OMat"}, "ground_state": {"method": "r²SCAN", "program": "our DFT code", "energy_above_hull_meV_per_atom": 27, "magnetic_order": "none"}, "notes_on_the_results": {"notes": ["Aligned by the mean electrostatic potential, HSE06's valence-band top lies 0.56 eV below r²SCAN's, and its conduction-band bottom 0.32 eV above r²SCAN's, whose gap is 4.03 eV with the supercell's settings. Unless it is said below, a deep level stays put while those edges move, so its depth changes by that edge's shift.", "The level (0/−1) isn't given: a further hole may well be held like the one before it, but this method can't show how deeply. At the level (−1/−2) the hole is localised on and around one N (one with 1 C and 2 Sr neighbours). Its energy is taken from the orbital that it empties, in the distorted cell with that orbital filled, since r²SCAN would spread it out, and moves with the valence-band top from r²SCAN to HSE06.", "At a charge of −2, its 3 nearest N (at first 2.58 Å away) move about 0.25 Å outwards, and its 3 nearest O (at first 2.64 Å away) move about 0.25 Å outwards. At a charge of +2, one N atom nearby moves 2.7 Å, into the empty site, and then has 2 O at 1.29 Å. At a charge of −1 the defect has the localised hole. 45% of its orbital is on one N, with 40% on another N nearby. The first N's bond to C, of 1.21 Å, hardly changes, and its 2 bonds to Sr, of 2.51 Å, lengthen by 0.11 Å.", "These energies put the crystal 27 meV per atom above its competing phases of other formulas, which is within the functional's error, so it is taken as level with them, which narrows the chemical potentials' range or fixes them.", "At a charge of −1 the defect can capture an electron from the conduction-band bottom, which frees 3.23 eV. The atoms then move, by 3.0 amu^½ Å in mass-weighted distance, and give 0.81 eV to phonons, so the emission peaks at 2.42 eV. Of that relaxation, 0.37 eV is the correction for the cell's size, mostly for the ions' polarisation beyond it. The motion and its forces are only those within the cell. By the forces that set off that motion, the phonons' mean energy is 57 meV, and so the Huang–Rhys factor is 14. That makes the band 0.51 eV wide at half its height in the cold, and 0.56 eV at 300 K. The two states' parabolas cross 1.8 eV up, which is the classical barrier to capture without light. Any error in HSE06's gap passes into these energies. Stiff modes rule the phonons' mean energy, so the Huang–Rhys factor is a lower bound. In our tests in GaN, this method's emission peaks were 0.15 to 0.9 eV too low.", "These further numbers aren't settled. A state at a charge of 0 isn't counted, since this method can't put a further, loosely held hole on the same footing as the trapped first one. If it is counted, then by r²SCAN's own states, at +4, +3, +2, +1, 0, −1 and −2, without the trapped one, (+2/0) lies 0.39 eV above the valence-band top, and (0/−1) lies 0.71 eV above the valence-band top.", "By this method a hole also traps itself in the perfect crystal, by 0.50 eV, so no more than the rest of its depth binds it to the defect. Whether a charge more positive than 0 is stable isn't known, since that turns on an energy that this method can't give.", "These numbers aren't settled, and are only for information. The charges that came out stable are +2, −1 and −2. With the Fermi level at the valence-band top, the formation energy came out at 6.10 eV at a charge of +4, 5.45 eV at +3, 6.09 eV at +1 and 5.97 eV or less at 0. A bound isn't a run's energy, but that of the next charge with a weakly bound carrier added. Counted from the valence-band top, the runs put the level (+2/−1) at 0.32 eV.", "N₂ and O₂ are taken as no richer than at 1000 K and 1 bar, and all else is at 0 K. With the Fermi level less than 1.00 eV below the conduction-band bottom its energy is below zero, so it would form until it had pushed the Fermi level back.", "Only the nearest neighbours are listed, so longer bonds may be left out. HSE06 often makes so wide a gap too narrow, by a few tenths of an eV or, in the widest, by over 2 eV, so levels may lie further from one edge or both than is given, and one just inside the true gap may be missed. The edges' error also passes into the formation energies of charged states, and of those with a shallow or localised carrier."]}, "run_times": {"this_property": ["Our DFT code, r²SCAN single point (6 atoms, 100 k-points): 4 s on 4 vCPUs (AMD EPYC).", "Our DFT code, HSE06 single point with band energies (6 atoms, 50 k-points, bands at 2 k-points): 16 s on 16 vCPUs (AMD EPYC).", "Our DFT code, r²SCAN single point with band energies (6 atoms, 256 k-points, bands at 4 k-points): 6 s on 4 vCPUs (AMD EPYC).", "Our DFT code, r²SCAN DFPT Γ-point phonons, permittivity and Born charges with their ground state (6 atoms, 100 k-points, further k-points of its own for the field's response): 22 s on 4 vCPUs (AMD EPYC).", "pydefect, finite-size charge corrections, 40 runs: 2 to 4 s each on 4 vCPUs, summing to 97 s.", "Its runs, timed or not, include those on the perfect crystal, and any on an element, but not those behind its hull of competing phases."]}}